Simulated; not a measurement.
{"formula": "YbP", "space_group": "Fm-3m", "property": "relaxed structure and ground state", "method": {"name": "PBE+D3", "program": "dft", "in_general": "The crystal is relaxed with density functional theory in a plane-wave PAW code, using PBE+D3, with spin. That is PBE, a GGA functional, with the D3(BJ) correction for dispersion forces. DFT starts from a learned potential's guess (PET-MAD or PET-OMat) where that lies near the starting structure, and from the starting structure too where the guess goes far. A few collinear magnetic orders are tried wherever a moment survives, and the relaxation keeps the starting symmetry unless such an order lowers it. All this is at 0 K, for perfectly ordered crystals, without zero-point energy, spin–orbit coupling or a Hubbard U."}, "notes": ["Yb's 4f electrons are in the valence. Functionals often place such levels poorly, and we haven't tested PBE+D3 on them."], "values": {"volume_Å3_per_atom": 21.11, "density_g_per_cm3": 8.03, "formation_energy_eV_per_atom": -1.267, "band_gap_eV": 0.0, "magnetic_order": "none"}, "structure": {"cell": {"a": 5.527}, "sites": [["Yb", "4a", 0, 0, 0], ["P", "4b", 0.5, 0.5, 0.5]], "relaxed_in": "PBE+D3", "starting_structure": "a calculated one from the Materials Project", "before_relaxation": {"space_group": "Fm-3m", "cell": {"a": 5.8}, "sites": [["Yb", "4a", 0, 0, 0], ["P", "4b", 0.5, 0.5, 0.5]]}}, "notes_on_the_results": {"notes": ["Relaxed YbP: space group Fm-3m, 2 atoms in the primitive cell, 21.11 Å³ per atom, 8.03 g/cm³", "Neighbours: Yb has 6 P at 2.76 Å [YbP₆ octahedron]. P has 6 Yb at 2.76 Å. The shortest Yb–Yb distance is 3.91 Å.", "Formation energy: −1.267 eV per atom, from fcc Yb (space group Fm-3m) and black P (space group Cmce; measured enthalpies usually start from red P or else from white P, which lies higher).", "Magnetism: no moments. No lower state came from starting with parallel or opposed spins.", "Band gap (PBE+D3): none, so it is a metal. The density of states at the Fermi level, averaged over about 0.1 eV, is 1.52 per eV per atom."]}, "run_times": {"this_calculation": ["PBE+D3 single point, 8 runs: from 1 s (2 atoms, 12×12×12 k-mesh, light settings) to 19 s (4 atoms, 864 k-points, spin-polarised, light settings) on 4 vCPUs, summing to 55 s.", "PBE+D3 relaxation, 2 runs (2 atoms): 10 s (17×17×17 k-mesh, 4 steps) and 19 s (12×12×12 k-mesh, 5 steps) on 4 vCPUs.", "PBE+D3 single point with band energies (2 atoms, 1,024 k-points, bands at 177 k-points): 2 s on 4 vCPUs (AMD EPYC).", "s-dftd3, D3 dispersion energies at several volumes (2 atoms): 1 s on 4 vCPUs (Intel Xeon).", "Together these used 5.8 vCPU-minutes."]}}